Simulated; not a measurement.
{"formula": "La2ZnRhO6", "space_group": "P2_1/c", "property": "infrared spectrum", "method": {"name": "PBEsol+U (U = 3.5 eV on Rh), from the harmonic vibrations at Γ and the Born charges", "program": "dft", "known_error": "In our tests of r²SCAN on 200 measured infrared and Raman lines of 41 crystals, half of the frequencies were within 1.6% and nine in ten within 7%, soft ones worst, but no intensity was compared with a measurement; none of those tests was on a magnet or was in PBEsol+U."}, "notes": ["Those differ slightly, which adds to the error of any difference between the runs, and can by itself fail a check.", "By symmetry, the optical modes are 12Ag + 12Bg, seen in Raman spectra alone; and 17Au + 16Bu, seen in infrared spectra alone.", "Only a few kinds of bond are examined in naming a mode's motion, so it may also stretch others.", "The lines are at their harmonic, transverse frequencies. Stability away from Γ wasn't calculated. Intensities are areas, averaged over directions and for a mole of the formula as it's written. A relative one has the largest as 100, and is null where symmetry forbids the line. Brackets give the direction of the field that is absorbed. Only the main shares of the kinetic energy are given.", "The remaining notes are on the crystal's structure and ground state.", "r²SCAN can choose the wrong magnetic order, or give one to a crystal that really has none."], "caution": "Some of these results are doubtful; see the notes after them.", "values": {"infrared_active_lines": 33, "strongest_line_cm-1": 526, "its_intensity_km_per_mol": 1193, "total_intensity_km_per_mol": 9504, "highest_polar_longitudinal_frequency_cm-1": 628, "lines": [{"frequency_cm-1": 76, "symmetry": "Au (∥ b)", "relative_intensity": 0, "raman_active": false, "kinetic_energy": "La 81%"}, {"frequency_cm-1": 91, "symmetry": "Ag", "relative_intensity": null, "raman_active": true, "kinetic_energy": "La 92%"}, {"frequency_cm-1": 93, "symmetry": "Bg", "relative_intensity": null, "raman_active": true, "kinetic_energy": "La 96%"}, {"frequency_cm-1": 110, "symmetry": "Au (∥ b)", "relative_intensity": 1, "raman_active": false, "kinetic_energy": "La 70%, Zn 23%"}, {"frequency_cm-1": 115, "symmetry": "Bu (⊥ b)", "relative_intensity": 2, "raman_active": false, "kinetic_energy": "La 65%, Zn 24%"}, {"frequency_cm-1": 130, "symmetry": "Ag", "relative_intensity": null, "raman_active": true, "kinetic_energy": "La 84%, O 16%"}, {"frequency_cm-1": 134, "symmetry": "Au (∥ b)", "relative_intensity": 0, "raman_active": false, "kinetic_energy": "Zn 43%, Rh 27%, La 18%"}, {"frequency_cm-1": 135, "symmetry": "Ag", "relative_intensity": null, "raman_active": true, "kinetic_energy": "La 93%"}, {"frequency_cm-1": 135, "symmetry": "Bu (⊥ b)", "relative_intensity": 0, "raman_active": false, "kinetic_energy": "Rh 38%, Zn 38%"}, {"frequency_cm-1": 146, "symmetry": "Bg", "relative_intensity": null, "raman_active": true, "kinetic_energy": "La 88%"}, {"frequency_cm-1": 147, "symmetry": "Bu (⊥ b)", "relative_intensity": 31, "raman_active": false, "kinetic_energy": "La 44%, Rh 23%, O 20%"}, {"frequency_cm-1": 151, "symmetry": "Bu (⊥ b)", "relative_intensity": 22, "raman_active": false, "kinetic_energy": "La 40%, Zn 28%, Rh 17%"}, {"frequency_cm-1": 154, "symmetry": "Bg", "relative_intensity": null, "raman_active": true, "kinetic_energy": "La 90%"}, {"frequency_cm-1": 154, "symmetry": "Au (∥ b)", "relative_intensity": 3, "raman_active": false, "kinetic_energy": "Zn 54%, Rh 23%"}, {"frequency_cm-1": 163, "symmetry": "Au (∥ b)", "relative_intensity": 15, "raman_active": false, "kinetic_energy": "Rh 32%, Zn 29%, La 29%"}, {"frequency_cm-1": 184, "symmetry": "Bg", "relative_intensity": null, "raman_active": true, "kinetic_energy": "O 89%"}, {"frequency_cm-1": 195, "symmetry": "Bu (⊥ b)", "relative_intensity": 48, "raman_active": false, "kinetic_energy": "Zn 59%, O 19%, Rh 15%"}, {"frequency_cm-1": 196, "symmetry": "Ag", "relative_intensity": null, "raman_active": true, "kinetic_energy": "O 78%, La 22%"}, {"frequency_cm-1": 200, "symmetry": "Au (∥ b)", "relative_intensity": 66, "raman_active": false, "kinetic_energy": "Zn 43%, O 25%, Rh 25%"}, {"frequency_cm-1": 207, "symmetry": "Bg", "relative_intensity": null, "raman_active": true, "kinetic_energy": "O 99%"}, {"frequency_cm-1": 208, "symmetry": "Bu (⊥ b)", "relative_intensity": 46, "raman_active": false, "kinetic_energy": "Zn 59%, Rh 24%, O 16%"}, {"frequency_cm-1": 220, "symmetry": "Au (∥ b)", "relative_intensity": 0, "raman_active": false, "kinetic_energy": "Zn 44%, Rh 41%"}, {"frequency_cm-1": 221, "symmetry": "Au (∥ b)", "relative_intensity": 0, "raman_active": false, "kinetic_energy": "Zn 39%, O 23%, La 23%"}, {"frequency_cm-1": 224, "symmetry": "Bu (⊥ b)", "relative_intensity": 16, "raman_active": false, "kinetic_energy": "Zn 44%, O 24%, La 23%"}, {"frequency_cm-1": 240, "symmetry": "Ag", "relative_intensity": null, "raman_active": true, "kinetic_energy": "O 96%"}, {"frequency_cm-1": 255, "symmetry": "Au (∥ b)", "relative_intensity": 0, "raman_active": false, "kinetic_energy": "O 92%"}, {"frequency_cm-1": 259, "symmetry": "Ag", "relative_intensity": null, "raman_active": true, "kinetic_energy": "O 99%"}, {"frequency_cm-1": 279, "symmetry": "Bu (⊥ b)", "relative_intensity": 2, "raman_active": false, "kinetic_energy": "O 88%"}, {"frequency_cm-1": 279, "symmetry": "Au (∥ b)", "relative_intensity": 4, "raman_active": false, "kinetic_energy": "O 85%"}, {"frequency_cm-1": 292, "symmetry": "Bu (⊥ b)", "relative_intensity": 10, "raman_active": false, "kinetic_energy": "O 82%, Rh 16%"}, {"frequency_cm-1": 293, "symmetry": "Bg", "relative_intensity": null, "raman_active": true, "kinetic_energy": "O 92%"}, {"frequency_cm-1": 313, "symmetry": "Ag", "relative_intensity": null, "raman_active": true, "kinetic_energy": "O 97%"}, {"frequency_cm-1": 327, "symmetry": "Bu (⊥ b)", "relative_intensity": 21, "raman_active": false, "kinetic_energy": "O 64%, Rh 29%"}, {"frequency_cm-1": 335, "symmetry": "Au (∥ b)", "relative_intensity": 63, "raman_active": false, "kinetic_energy": "O 70%, Rh 28%"}, {"frequency_cm-1": 353, "symmetry": "Bg", "relative_intensity": null, "raman_active": true, "kinetic_energy": "O 96%"}, {"frequency_cm-1": 360, "symmetry": "Au (∥ b)", "relative_intensity": 0, "raman_active": false, "kinetic_energy": "O 92%"}, {"frequency_cm-1": 370, "symmetry": "Bg", "relative_intensity": null, "raman_active": true, "kinetic_energy": "O 98%"}, {"frequency_cm-1": 373, "symmetry": "Ag", "relative_intensity": null, "raman_active": true, "kinetic_energy": "O 100%"}, {"frequency_cm-1": 382, "symmetry": "Bu (⊥ b)", "relative_intensity": 70, "raman_active": false, "kinetic_energy": "O 85%"}, {"frequency_cm-1": 384, "symmetry": "Ag", "relative_intensity": null, "raman_active": true, "kinetic_energy": "O 99%"}, {"frequency_cm-1": 391, "symmetry": "Au (∥ b)", "relative_intensity": 0, "raman_active": false, "kinetic_energy": "O 87%"}, {"frequency_cm-1": 399, "symmetry": "Bu (⊥ b)", "relative_intensity": 73, "raman_active": false, "kinetic_energy": "O 82%, Rh 16%"}, {"frequency_cm-1": 431, "symmetry": "Bu (⊥ b)", "relative_intensity": 18, "raman_active": false, "kinetic_energy": "O 95%"}, {"frequency_cm-1": 432, "symmetry": "Au (∥ b)", "relative_intensity": 4, "raman_active": false, "kinetic_energy": "O 96%"}, {"frequency_cm-1": 436, "symmetry": "Bg", "relative_intensity": null, "raman_active": true, "kinetic_energy": "O 100%"}, {"frequency_cm-1": 495, "symmetry": "Ag", "relative_intensity": null, "raman_active": true, "kinetic_energy": "O 100%", "motion": "stretches Rh–O and Zn–O"}, {"frequency_cm-1": 498, "symmetry": "Ag", "relative_intensity": null, "raman_active": true, "kinetic_energy": "O 100%", "motion": "stretches Rh–O and Zn–O"}, {"frequency_cm-1": 503, "symmetry": "Bg", "relative_intensity": null, "raman_active": true, "kinetic_energy": "O 100%", "motion": "stretches Rh–O"}, {"frequency_cm-1": 522, "symmetry": "Bu (⊥ b)", "relative_intensity": 0, "raman_active": false, "kinetic_energy": "O 83%, Rh 16%", "motion": "stretches Rh–O"}, {"frequency_cm-1": 526, "symmetry": "Au (∥ b)", "relative_intensity": 100, "raman_active": false, "kinetic_energy": "O 84%, Rh 15%", "motion": "stretches Rh–O"}, {"frequency_cm-1": 536, "symmetry": "Bu (⊥ b)", "relative_intensity": 70, "raman_active": false, "kinetic_energy": "O 88%", "motion": "stretches Rh–O and Zn–O"}, {"frequency_cm-1": 537, "symmetry": "Au (∥ b)", "relative_intensity": 7, "raman_active": false, "kinetic_energy": "O 84%, Rh 15%", "motion": "stretches Rh–O"}, {"frequency_cm-1": 555, "symmetry": "Bu (⊥ b)", "relative_intensity": 97, "raman_active": false, "kinetic_energy": "O 88%", "motion": "stretches Rh–O and Zn–O"}, {"frequency_cm-1": 576, "symmetry": "Au (∥ b)", "relative_intensity": 3, "raman_active": false, "kinetic_energy": "O 84%, Rh 15%", "motion": "stretches Rh–O"}, {"frequency_cm-1": 586, "symmetry": "Bg", "relative_intensity": null, "raman_active": true, "kinetic_energy": "O 99%", "motion": "stretches Rh–O and Zn–O"}, {"frequency_cm-1": 602, "symmetry": "Bg", "relative_intensity": null, "raman_active": true, "kinetic_energy": "O 100%", "motion": "stretches Rh–O and Zn–O"}, {"frequency_cm-1": 635, "symmetry": "Ag", "relative_intensity": null, "raman_active": true, "kinetic_energy": "O 100%", "motion": "stretches Rh–O and Zn–O"}]}, "structure": {"cell": {"a": 5.586, "b": 5.672, "c": 9.612, "beta": 125.11}, "sites": [["La", "4e", 0.2369, 0.0471, 0.7486], ["Zn", "2a", 0, 0, 0], ["Rh", "2d", 0.5, 0, 0.5], ["O", "4e", 0.1604, 0.2066, 0.4527], ["O", "4e", 0.2572, 0.7153, 0.4559], ["O", "4e", 0.3394, 0.0186, 0.2549]], "relaxed_in": "r²SCAN", "starting_structure": "a measured one from the Crystallography Open Database"}, "ground_state": {"method": "r²SCAN", "program": "dft", "energy_above_hull_meV_per_atom": 0, "magnetic_order": "ferromagnetic", "kind_of_order_is_decided_in_this_method": false}, "notes_on_the_results": {"notes": ["In r²SCAN the gap is under 0.3 eV, so the crystal was relaxed again in PBEsol+U, with a U of 3.5 eV on Rh. These results are for that crystal, and the structure that is given is the one from which it began. The new cell is 1.5% smaller, and its gap on the k-mesh is 0.44 eV.", "The second strongest line, at 555 cm⁻¹, is 97% as strong as the strongest, so a small error could make them change places.", "The Born charges, as means over directions and each element's atoms, are 4.33 for La, 3.01 for Zn, 3.76 for Rh and −2.57 for O. A line's dipole needn't follow from the mean Born charges, since their principal values run from 1.96 to 4.74 for Rh and from −3.86 to −1.77 for O.", "The remaining notes are on the crystal's structure and ground state.", "The magnetic order is undecided, since the lowest states are too close to rank with confidence.", "The gap depends on the order: in r²SCAN and on the same k-points, another state, with opposed spins and no net moment, has a gap of 0.30 eV.", "Without a U, the gap in r²SCAN of a compound with moments on an open d shell can be several times too narrow.", "The ground state leaves out spin–orbit coupling, which is strong on Rh, and can change or remove the moments, and with them the order and any gap."]}, "run_times": {"this_property": ["PBEsol+U single point, 6 runs (20 atoms, spin-polarised): from 10 s (24 k-points, light settings) to 22 s (36 k-points) on 4 vCPUs (AMD EPYC), summing to 89 s.", "PBEsol+U single point, 2 runs (20 atoms, spin-polarised): 16 s (150 k-points) and 24 s (192 k-points) on 16 vCPUs (AMD EPYC).", "PBEsol+U search for the lowest filling of the orbitals, 2 runs (20 atoms, 12 k-points, spin-polarised, light settings): 12 s to 4.8 min each on 4 vCPUs (AMD EPYC).", "PBEsol+U relaxation (20 atoms, 72 k-points, spin-polarised, 7 steps): 25 s on 16 vCPUs (AMD EPYC).", "PBEsol+U single point (20 atoms, 24 k-points, spin-polarised, light settings): 18 s on 4 vCPUs (AMD EPYC).", "PBEsol+U single point with band energies, 3 runs (20 atoms, 150 k-points, spin-polarised): from 27 s (bands at 61 k-points) to 39 s (bands at 167 k-points) on 16 vCPUs (AMD EPYC), summing to 95 s.", "PBEsol+U DFPT Γ-point phonons, permittivity and Born charges with their ground state (20 atoms, 150 k-points, 600-point k-mesh for the field's response in a reduced basis, spin-polarised): 47 min on 32 vCPUs (AMD EPYC).", "Together these used 26 vCPU-hours."]}}